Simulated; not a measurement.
{"material": "amorphous Sb₂₅Se₅₄Te₂₁", "nominal_atomic_percent": {"Sb": 25.0, "Se": 54.0, "Te": 21.0}, "how_its_cells_were_made": "A learned potential (a NEP) cooled 6 melts of about 100 atoms (starting temperature 1200 K) at 0.7 K/ps, under 0.3 GPa, and another, PET-MAD, annealed them. VASP, in r²SCAN+rVV10 without spin, then relaxed each glass's atoms and volume at 0 K. The melts were cooled under a load, which was chosen to bring six trial glasses near their measured densities. So fast a quench leaves more disorder than a real glass has, and the composition may really crystallise or unmix.", "cell": "Number 5 of 6. One cell's values scatter about the glass's.", "atoms_in_the_cell": {"Sb": 24, "Se": 52, "Te": 20}, "structure": {"method": "A learned potential's quench, last relaxed in r²SCAN+rVV10 by our DFT code.", "cubic_cell_side_angstrom": 14.468, "positions_angstrom": {"Sb": [[6.99, 5.26, 12.7], [12.95, 13.37, 13.17], [8.3, 8.94, 12.6], [5.4, 1.59, 10.48], [4.37, 9.35, 12.36], [2.9, 4.03, 5.01], [0.86, 14.47, 1.85], [4.76, 13.58, 2.21], [5.69, 4.97, 8.77], [0.73, 6.3, 11.96], [2.44, 13.34, 11.84], [9.59, 6.9, 6.01], [13.42, 4.96, 5.5], [6.32, 8.31, 9.2], [2.12, 7.5, 1.53], [0.62, 9.75, 5.04], [5.84, 9.85, 1.87], [12.04, 11.67, 6.71], [4.0, 2.76, 1.46], [0.86, 2.46, 12.43], [12.85, 7.19, 2.86], [5.22, 7.46, 4.89], [1.18, 12.06, 8.28], [7.64, 3.34, 4.64]], "Se": [[13.2, 11.48, 9.0], [7.14, 5.99, 6.27], [3.46, 9.19, 3.03], [5.67, 13.44, 8.12], [4.31, 3.96, 10.81], [8.01, 6.55, 10.69], [10.8, 1.13, 6.0], [9.47, 0.18, 10.1], [0.27, 6.51, 7.77], [2.4, 12.93, 3.23], [6.01, 7.9, 13.79], [0.39, 12.45, 0.19], [1.91, 9.78, 7.34], [4.29, 11.76, 0.14], [12.64, 5.59, 0.64], [10.87, 10.33, 3.87], [9.84, 12.39, 3.5], [13.28, 1.98, 14.04], [6.09, 11.83, 3.58], [4.04, 7.69, 10.39], [7.16, 4.6, 2.01], [1.22, 4.63, 14.21], [2.64, 0.88, 0.16], [2.07, 8.56, 13.57], [12.61, 10.79, 12.61], [14.14, 12.19, 5.25], [2.09, 11.13, 10.55], [6.91, 10.33, 10.8], [5.37, 1.16, 13.14], [10.74, 5.34, 7.8], [7.22, 8.17, 3.44], [1.18, 6.06, 4.73], [0.06, 14.3, 11.21], [5.4, 9.97, 7.01], [12.05, 14.23, 7.5], [5.65, 2.62, 7.58], [9.73, 1.14, 1.65], [14.42, 2.85, 6.71], [6.37, 12.51, 13.76], [14.04, 4.05, 10.74], [3.08, 0.52, 9.89], [9.27, 6.07, 13.72], [1.82, 2.99, 2.8], [13.1, 3.32, 3.26], [4.49, 5.34, 3.41], [8.01, 0.95, 3.26], [8.22, 3.2, 11.43], [14.39, 8.94, 1.83], [10.04, 4.18, 4.45], [12.85, 8.58, 5.66], [3.67, 5.92, 7.41], [3.58, 4.68, 14.18]], "Te": [[11.14, 6.56, 10.0], [9.4, 8.97, 8.06], [9.55, 5.08, 1.69], [9.28, 13.26, 12.21], [11.58, 13.96, 2.36], [11.57, 1.63, 10.34], [10.43, 8.43, 2.06], [3.92, 13.55, 6.19], [13.65, 7.87, 9.67], [7.89, 13.25, 7.0], [10.49, 10.89, 11.17], [8.31, 11.05, 0.23], [8.2, 2.33, 7.36], [7.73, 10.44, 6.23], [13.16, 1.41, 4.89], [7.92, 1.6, 13.39], [1.8, 4.75, 8.97], [4.99, 1.03, 4.6], [11.17, 2.9, 12.76], [12.79, 7.24, 13.18]]}}, "density": {"method": "The volume that VASP's r²SCAN+rVV10 gave after the learned potential's quench.", "known_error": "It was about 4% under the measured density in 32 chalcogenide glasses and films.", "g_per_cm3": 5.25}, "thermal_conductivity": {"method": "Calculated by the harmonic theory of Allen and Feldman, in r²SCAN+rVV10 without spin, by our plane-wave PAW DFT code. That relaxed the cell's atoms again at its volume, to 0.003 eV/Å, and found its force constants by perturbation theory, at 300 eV and Γ. They were interpolated to 4×4×4 wavevectors. The long-ranged forces of the Born charges are left out in this cell, where the filled and empty levels at that k-point, which may be a defect's, lie within 0.5 eV, and the levels there are smeared by 0.05 eV. A mode's diffusivity sums its couplings to the others by the heat flux, and we gave that sum's delta function a Gaussian's standard deviation of 0.32 meV, which is four spacings of the lower half of the modes. The modes have Bose–Einstein statistics, and the structure is frozen at every temperature. Anharmonicity, the long free paths of sound waves, any electrons' heat and a film's interfaces are left out.", "known_error": "It usually reads low, and it failed its check on changes. For about 35 chalcogenide glasses and films at room temperature, it gave a median of about 0.75 of the measured value, and 0.6 to 1.15 for eight in ten. Most bulk selenides read about 0.7, as did Ge₂Sb₂Te₅, the best-measured film, while one laboratory's films and two Te-rich glasses mostly read high. It followed the changes among bulk Ge–Ga–Se glasses, but among like tellurides it did worse than assuming none. Other temperatures are unchecked, and many such glasses soften or crystallise below 600 K.", "cautions": ["Some of these results are doubtful; see the notes after them."], "at_300_k_w_per_m_k": 0.163, "along_x_y_and_z_at_300_k_w_per_m_k": [0.151, 0.171, 0.167], "by_temperature_w_per_m_k": {"100 K": 0.151, "150 K": 0.158, "200 K": 0.161, "250 K": 0.162, "300 K": 0.163, "400 K": 0.164, "500 K": 0.164, "600 K": 0.164}, "notes_on_the_results": {"cautions": ["In this cell, some interpolated modes away from Γ are imaginary, and are left out."]}}, "run_times": ["r²SCAN+rVV10 relaxation, perturbation theory and Allen–Feldman sums in our DFT code (96 atoms): 976 s on 16 vCPUs (AMD EPYC)."]}